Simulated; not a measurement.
{"formula": "Y2ZnS4", "space_group": "Pnma", "property": "point defect", "of": {"defect": "interstitial Y"}, "method": {"name": "r²SCAN supercell at one k-point, searched from several starting structures in PBEsol, corrected for its size, and set against HSE06's band edges", "program": "VASP 6.6.1, with our DFT code for the band edges and the permittivity, and pydefect 0.10.1 for the correction", "known_error": "This sort of defect wasn't checked systematically, but donors' levels deeper than 0.1 eV were 0.4 eV from measured ones on average, and anion vacancies' 0.6 eV; formation energies were 0.5 eV off for Schottky and Frenkel pairs, nearly all in halides, and a like calculation of neutral oxygen vacancies was 0.8 eV off."}, "notes": ["Charges from +3 to +1 were calculated, in a supercell of 56 atoms whose images lie 10.1 Å apart. There, at one mean-value k-point, away from Γ, VASP relaxed eight defect structures with PBEsol, and then, with r²SCAN, the best at each charge that the defect held. A relaxation stops, often at its first step in the second functional, once it is predicted to gain under 4 meV more in the first or 8 meV in the second, and that gain is counted. One that runs out of steps may have up to 50 meV left. The size correction (after Kumagai and Oba) uses a static permittivity of 11.8 to 14.0 by axis.", "The remaining notes are on the crystal's structure and ground state.", "The gap in r²SCAN is typically 20 to 30% too narrow, by our tests."], "caution": "Some of these results are doubtful; see the notes after them.", "structure": {"cell": {"a": 13.518, "b": 7.892, "c": 6.306}, "sites": [["Y", "4a", 0, 0, 0], ["Y", "4c", 0.2336, 0.25, 0.4947], ["Zn", "4c", 0.4081, 0.25, 0.912], ["S", "4c", 0.0687, 0.25, 0.7414], ["S", "4c", 0.4096, 0.25, 0.2738], ["S", "8d", 0.1679, 0.5158, 0.2463]], "relaxed_in": "r²SCAN", "starting_structure": "a calculated one from the Materials Project"}, "values": {"host_band_gap_eV": 3.38, "stable_charges": [3, 2, 1, 0], "further_charges_may_be_stable": true, "transition_levels": [{"charges": "+3/+2", "above_valence_band_eV": 2.1, "below_conduction_band_eV": 1.28}, {"charges": "+2/+1", "above_valence_band_eV": 2.59, "below_conduction_band_eV": 0.8}, {"charges": "+1/0", "above_valence_band_eV": null, "below_conduction_band_eV": null}], "formation_energy_with_fermi_level_at_valence_band_top_eV": {"+3": -4.53, "+2": -2.43, "+1": 0.15, "0": null}, "formation_energy_with_fermi_level_in_mid_gap_eV": 0.54, "growth_for_these_energies": {"favours_the_defect": "most", "chemical_potentials_from_elements_at_0_K_eV": {"Y": -3.08}, "in_equilibrium_with": ["the phases into which the crystal would decompose, in its place", "elemental Zn", "solid Y₂S₃ (structure by analogy)", "solid ZnS from the Materials Project"]}, "opposite_growth": {"chemical_potentials_from_elements_at_0_K_eV": {"Y": -6.02}, "in_equilibrium_with": ["the phases into which the crystal would decompose, in its place", "elemental S", "solid Y₂S₃ (structure by analogy)"], "adds_to_formation_energy_eV": 2.94}, "unpaired_electrons": {"+3": 0, "+2": 1, "+1": 0}, "capture_of_a_carrier": {"charge_before": 2, "captures": "hole", "zero_phonon_line_eV": 2.1, "relaxation_energy_eV": 0.42, "mean_phonon_energy_meV": 31, "huang_rhys_factor": 13.2, "classical_barrier_to_nonradiative_capture_eV": 1.71, "emission_peak_if_radiative_eV": 1.68, "emission_width_at_300_K_eV": 0.37}}, "ground_state": {"method": "r²SCAN", "program": "our DFT code", "energy_above_hull_meV_per_atom": 17, "magnetic_order": "none"}, "notes_on_the_results": {"notes": ["Aligned by the mean electrostatic potential, HSE06's valence-band top lies 0.39 eV below r²SCAN's, and its conduction-band bottom 0.21 eV above r²SCAN's, whose gap is 2.78 eV with the supercell's settings. Unless it is said below, a deep level stays put while those edges move, so its depth changes by that edge's shift.", "The level (+1/0) isn't settled: at a charge of 0, its electron might trap itself in so polar a crystal, and no distortion that would trap it was calculated. It isn't known whether the defect can turn negative.", "At a charge of +3, it has 6 S at 2.66 to 2.84 Å and 1 Zn at 2.93 Å. At a charge of +2, with one unpaired electron and 60% of the atoms' spin on two Y, it has 6 S at 2.70 to 2.88 Å and 1 Zn at 2.93 Å. At a charge of +1, it has 6 S at 2.71 to 2.89 Å and 1 Zn at 2.90 Å.", "These energies put the crystal 17 meV per atom above its competing phases of other formulas, which is within the functional's error, so it is taken as level with them, which narrows the chemical potentials' range or fixes them. From its element at 0 K, whatever else that would form, it costs 3.08 eV less.", "At a charge of +2 the defect can capture a hole from the valence-band top, which frees 2.10 eV. The atoms then move, by 2.1 amu^½ Å in mass-weighted distance, and give 0.42 eV to phonons, so the emission peaks at 1.68 eV. Of that relaxation, 0.20 eV is the correction for the cell's size, mostly for the ions' polarisation beyond it. The motion and its forces are only those within the cell. By the forces that set off that motion, the phonons' mean energy is 31 meV, and so the Huang–Rhys factor is 13. That makes the band 0.27 eV wide at half its height in the cold, and 0.37 eV at 300 K. The two states' parabolas cross 1.7 eV up, which is the classical barrier to capture without light. Any error in HSE06's gap passes into these energies. Stiff modes rule the phonons' mean energy, so the Huang–Rhys factor is a lower bound. In our tests in GaN, this method's emission peaks were 0.15 to 0.9 eV too low.", "These further numbers aren't settled. With a calculated band mass of 0.66 free-electron masses, a hydrogen-like model would bind the electron at a charge of 0 by roughly 0.053 eV.", "These numbers aren't settled, and are only for information. With the Fermi level at the valence-band top, the formation energy came out at 3.48 eV or less at a charge of 0. A bound isn't a run's energy, but that of the next charge with a weakly bound carrier added.", "With the Fermi level less than 1.51 eV above the valence-band top its energy is below zero, so it would form until it had pushed the Fermi level back.", "Each charge's spin was chosen at a k-point that splits degenerate levels, and in PBEsol unless another came close there, so a higher one may be the true one. Only its likeliest places were calculated, so a lower one may have been missed. Only the nearest neighbours are listed, so longer bonds may be left out. Where Y has a partly filled d shell, its levels are less sure, since r²SCAN misplaces such a shell. HSE06 often makes so wide a gap too narrow, by a few tenths of an eV or, in the widest, by over 2 eV, so levels may lie further from one edge or both than is given, and one just inside the true gap may be missed. The edges' error also passes into the formation energies of charged states, and of those with a shallow or localised carrier.", "The remaining notes are on the crystal's structure and ground state.", "Learned potentials relaxed some other structures of this formula and put them higher, and DFT didn't calculate them, so one may still be lower."]}, "run_times": {"this_property": ["Our DFT code, r²SCAN single point (28 atoms, 18 k-points): 12 s on 4 vCPUs (AMD EPYC 9R45).", "Our DFT code, HSE06 single point (28 atoms, 18 k-points): 1.9 min on 32 vCPUs (AMD EPYC).", "Our DFT code, r²SCAN single point with band energies (28 atoms, 32 k-points, bands at 4 k-points): 35 s on 4 vCPUs (Intel Xeon 6975P-C).", "Our DFT code, r²SCAN DFPT Γ-point phonons, permittivity and Born charges with their ground state (28 atoms, 24 k-points, further k-points of its own for the field's response): 6.5 min on 16 vCPUs (AMD EPYC).", "pydefect, finite-size charge corrections, 13 runs: 2 to 4 s each on 4 vCPUs (Intel Xeon), summing to 28 s.", "Its runs, timed or not, include those on the perfect crystal, and any on an element, but not those behind its hull of competing phases."]}}